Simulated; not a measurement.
{"formula": "TaNi2Te2Se", "space_group": "P2_1/m", "property": "Bader charges", "method": {"name": "r²SCAN+rVV10, with Bader's analysis of the density", "program": "our DFT code", "known_error": "In our tests on over 100 crystals, our DFT code's and VASP's mean charges of an element differed by 0.01 e in the median, and by about 0.3 e at most, in perchlorates, where our DFT code's match a calculation with all the electrons."}, "notes": ["Sites are numbered by element in the order of the structure's list, and are given only where an element's atoms differ by 0.05 e or more.", "A Bader charge is not an oxidation state: in a salt it's usually smaller, and in an alloy it also counts how the atoms share the space.", "Our own script averages the atoms' charges, and gives any maximum of the density on a bond between two like atoms of a non-metal or metalloid to those atoms.", "Electrons between the atoms, as in an electride, count as an atom's unless the density has a maximum there.", "The values leave out spin–orbit coupling."], "values": {"mean_charges_e": {"Ni": -0.11, "Ta": 1.49, "Te": -0.28, "Se": -0.7}, "charges_of_unlike_sites_e": {"Ni1": -0.2, "Ni2": -0.02, "Te1": -0.24, "Te2": -0.32}, "mean_basin_volumes_Å3": {"Ni": 12.5, "Ta": 14.0, "Te": 32.1, "Se": 29.8}}, "structure": {"cell": {"a": 7.51, "b": 3.652, "c": 10.306, "beta": 109.91}, "sites": [["Ni", "2e", 0.0401, 0.25, 0.4349], ["Ni", "2e", 0.5907, 0.25, 0.0924], ["Ta", "2e", 0.2164, 0.25, 0.7019], ["Te", "2e", 0.5943, 0.25, 0.8448], ["Te", "2e", 0.7159, 0.25, 0.4968], ["Se", "2e", 0.9269, 0.25, 0.186]], "relaxed_in": "r²SCAN+rVV10", "starting_structure": "a calculated one from the Open Quantum Materials Database"}, "ground_state": {"method": "r²SCAN+rVV10", "program": "our DFT code", "energy_above_hull_meV_per_atom": 6, "magnetic_order": "none"}, "run_times": {"this_property": ["Our DFT code, r²SCAN+rVV10 single point with Bader charges (12 atoms, 336 k-points): 39 s on 16 vCPUs (AMD EPYC)."]}}